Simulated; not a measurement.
{"material": "amorphous SiO₂/largely crystalline HfO₂ with an oxide layer of 75% Mg and 25% Pr", "family": "dipole layers between amorphous silica and largely crystalline hafnia", "design": {"dopant": "Mg", "codopant": "Pr", "share": 25}, "added_cations_1e14_per_cm2": {"Mg": 5.44, "Pr": 1.81}, "method": "Learned potentials made this structure. NEP89 quenched the two films, and PET-MAD relaxed them, and then, with every mass set to 25 u, melted the middle of the stack at 5000 K, held it at 3200 K for 4.5 ps, cooled it to 1400 K in 9 ps and then to 100 K, and relaxed it. r²SCAN in our DFT code at 500 eV (PAW, Γ point, dipole correction) then relaxed it for up to 12 steps, towards 0.12 eV/Å. Atoms tagged 0 stayed where the potentials put them, and those tagged 2 moved as one body. The undoped stacks' and crystalline oxides' values were calculated beforehand in our DFT code, with the same PAW files. A threshold shift is the vacuum step of a blank, which is the same stack with a layer of HfO₂, less this stack's. The learned potential is poor for open 4f shells, so it melted La in place of Pr, and only the DFT relaxation tells the two apart. There Pr is trivalent, with its 4f electrons held in the core, so their levels are left out of the gap.", "check_against_measurements": "This method missed its check: for six elements, differences between mean shifts were 0.32 V off, where 0.25 was allowed and predicting no change gives 0.44. That supports a large change's direction, and not its size. The other quantities are unchecked. No measured shift was compared for Pr.", "limits": "There is no silicon channel, gate metal or fixed charge, and the layer was put at the interface by hand. The potentials have no explicit long-range electrostatics. PET-MAD's energies favour large dipoles more than r²SCAN's do, so it probably exaggerates differences between layers. The slab's free faces can set its gap. The melt's height is fixed by an assumed volume for each oxide, which the added thickness mostly repeats.", "note": "This is one small glass. Its step scatters from glass to glass by 0.6 to 1.2 V, depending on the layer, so only the mean of many is a prediction. A state's shares are as our DFT code divides it among the atoms, and another division would give other shares.", "caution": "Some of these results are doubtful; see the notes after them.", "zero_of_the_shifts": "The blank only adds HfO₂ to HfO₂, which should shift nothing, yet its vacuum step lies 0.26 ± 0.05 V from that of the stack with no layer, for an unknown cause. So the zero of these shifts is unsure by about that much, and those from the blank were mostly more negative than the measured ones.", "threshold_shift_of_all_cells_V": {"mean": -0.412, "standard_error": 0.072, "cells": 128, "mean_from_the_stack_with_no_layer": -0.147}, "r2SCAN": {"vacuum_step_hafnia_less_silica_eV": -1.278, "slab_gap_eV": 4.201, "highest_filled_state_shares": {"Si": 0.0, "O": 0.95, "Hf": 0.05, "Mg": 0.0, "Pr": 0.0}, "lowest_empty_state_shares": {"Si": 0.03, "O": 0.53, "Hf": 0.2, "Mg": 0.08, "Pr": 0.15}, "threshold_shift_V": -0.266, "largest_force_left_eV_per_angstrom": 0.074, "dopants": {"Mg": {"effective_coordination_number": 4.29, "oxygen_bond_angstrom": 2.027, "share_of_its_oxygens_on_Si": 0.68, "share_of_its_oxygens_on_Hf": 0.42}, "Pr": {"effective_coordination_number": 5.41, "oxygen_bond_angstrom": 2.419, "share_of_its_oxygens_on_Si": 0.36, "share_of_its_oxygens_on_Hf": 0.64}}, "Si_O_Si_bridges": 41, "oxygens_on_one_Si": 14, "O_O_bonds": 0}, "structure_from_the_learned_potentials": {"cell_angstrom": [10.5, 10.5, 28.0], "elements": "Si O Si Si Si O O O O Si O O Si O O O O O Si O O Si O O Si Si O Si O Si O O O O Si O O Si O Si O O O Si Si O Si Si Si O Si O O O Si O O O O O O O O Si O O O O O Si O O Hf O Hf O O O O O O Hf O O O Hf Hf O Hf O O Hf Hf Hf O O Hf O Hf O O Hf Hf Hf O Hf O O O Hf O O Hf Hf Hf O O O O O O Hf O O Hf O O O O O O O O O O Hf O O Hf Hf O O O O O O Mg Mg O O Pr O Mg O O Mg Mg Mg O O Pr", "tags": "00001001110001000001110011011001110110111000011011000011100110111100100022121212221221212222211121112112212222112212212112211122222111111211111111111111111111111", "positions_angstrom": [[8.664, 9.329, 6.154], [10.185, 8.838, 6.093], [7.684, 6.596, 6.007], [7.259, 2.282, 8.433], [8.804, 8.762, 11.014], [2.057, 10.131, 6.075], [5.978, 1.662, 7.639], [1.366, 6.109, 13.523], [2.57, 5.361, 11.353], [2.854, 2.43, 8.982], [9.453, 3.037, 5.16], [3.985, 9.291, 7.55], [4.941, 5.082, 6.18], [1.73, 9.998, 10.468], [10.035, 4.465, 7.409], [1.264, 8.725, 8.139], [8.048, 9.364, 7.674], [1.68, 3.224, 8.206], [7.469, 8.053, 8.474], [3.441, 7.791, 11.991], [3.538, 7.3, 9.404], [4.527, 9.094, 11.874], [6.226, 5.941, 5.664], [8.746, 0.332, 5.544], [5.329, 4.46, 9.159], [2.772, 6.875, 10.78], [8.416, 2.32, 7.318], [9.255, 3.695, 12.806], [4.195, 3.268, 9.276], [5.539, 1.998, 6.093], [4.389, 0.881, 5.823], [9.887, 9.052, 9.853], [1.256, 7.46, 10.557], [7.756, 1.413, 9.713], [3.386, 0.126, 6.864], [2.395, 2.012, 10.522], [0.301, 5.066, 9.708], [2.026, 5.938, 6.028], [8.601, 2.398, 12.056], [8.754, 1.222, 10.965], [6.794, 3.733, 8.963], [6.88, 1.986, 5.171], [7.811, 8.13, 5.406], [4.512, 8.522, 8.851], [0.859, 4.606, 8.323], [10.307, 1.287, 10.488], [1.278, 0.952, 11.053], [1.22, 8.806, 6.517], [1.697, 4.764, 12.638], [5.45, 5.385, 10.454], [9.922, 4.499, 5.78], [8.8, 5.603, 5.385], [1.813, 5.718, 7.629], [5.887, 7.891, 8.333], [9.943, 9.823, 15.445], [2.329, 3.524, 13.453], [3.853, 10.329, 12.743], [4.932, 5.23, 7.784], [3.539, 5.602, 5.562], [9.289, 7.613, 12.05], [1.391, 0.988, 12.669], [0.9, 5.006, 5.264], [4.708, 9.396, 10.254], [0.952, 8.807, 9.69], [7.676, 8.001, 10.097], [9.704, 0.788, 14.854], [4.967, 3.49, 5.869], [1.839, 7.519, 5.775], [8.805, 8.78, 18.834], [8.409, 1.913, 5.747], [7.998, 6.759, 7.622], [3.024, 1.074, 8.108], [6.37, 5.189, 21.314], [7.481, 3.44, 21.023], [5.071, 0.115, 18.713], [10.203, 10.437, 20.826], [8.512, 6.634, 17.553], [7.812, 1.69, 22.837], [6.242, 5.188, 19.062], [5.003, 1.687, 22.789], [10.202, 3.432, 20.822], [3.705, 10.437, 22.413], [8.859, 0.917, 17.607], [2.233, 10.436, 21.021], [7.483, 10.442, 21.024], [9.253, 2.334, 16.275], [1.118, 1.686, 21.303], [1.002, 1.324, 18.972], [1.12, 8.687, 21.305], [2.561, 8.688, 22.835], [2.56, 1.689, 22.829], [8.958, 3.437, 22.411], [1.12, 5.186, 21.304], [10.17, 7.012, 18.647], [5.526, 3.736, 16.959], [4.499, 5.488, 13.491], [6.37, 8.691, 21.312], [5.827, 8.552, 12.638], [7.43, 8.538, 17.403], [6.036, 7.078, 17.071], [4.954, 10.44, 20.83], [2.128, 8.596, 16.87], [2.296, 5.384, 17.595], [8.957, 10.439, 22.412], [7.814, 5.188, 22.84], [2.176, 1.544, 17.35], [10.255, 1.688, 22.782], [5.004, 5.188, 22.788], [2.232, 6.937, 21.022], [6.367, 1.69, 21.313], [2.895, 3.411, 17.422], [0.911, 8.683, 19.06], [3.706, 6.936, 22.414], [3.703, 3.437, 22.413], [10.088, 10.389, 18.741], [10.2, 6.936, 20.822], [5.004, 8.686, 22.785], [8.525, 3.872, 17.162], [2.561, 5.187, 22.834], [4.804, 2.3, 14.312], [0.487, 9.958, 16.79], [8.96, 6.937, 22.413], [7.814, 8.693, 22.839], [3.674, 1.597, 18.825], [4.667, 3.363, 18.731], [0.843, 5.402, 19.073], [4.952, 6.937, 20.829], [10.256, 5.185, 22.779], [4.952, 3.437, 20.83], [2.233, 3.439, 21.017], [10.256, 8.682, 22.781], [8.439, 10.232, 11.604], [5.951, 8.681, 19.164], [3.017, 8.559, 15.054], [6.135, 10.151, 16.998], [7.109, 5.159, 17.022], [3.3, 5.469, 15.818], [7.482, 6.94, 21.029], [4.756, 4.209, 15.034], [4.967, 6.814, 18.78], [3.248, 7.344, 17.914], [3.396, 10.165, 17.361], [8.626, 8.966, 15.816], [0.881, 6.937, 16.932], [6.128, 1.735, 19.172], [0.369, 8.981, 14.391], [0.927, 2.166, 14.385], [3.165, 6.717, 14.265], [9.584, 3.312, 14.322], [0.662, 2.556, 16.392], [4.76, 0.05, 15.144], [6.598, 5.066, 15.062], [2.033, 9.925, 13.823], [0.222, 4.197, 12.144], [8.423, 5.018, 12.389], [10.364, 7.318, 13.655], [3.35, 1.889, 12.998], [9.784, 5.788, 11.052], [2.498, 0.954, 15.145], [3.702, 5.174, 19.022], [6.298, 6.187, 12.401]]}, "structure_after_r2SCAN": {"cell_angstrom": [10.5, 10.5, 28.0], "elements": "Si O Si Si Si O O O O Si O O Si O O O O O Si O O Si O O Si Si O Si O Si O O O O Si O O Si O Si O O O Si Si O Si Si Si O Si O O O Si O O O O O O O O Si O O O O O Si O O Hf O Hf O O O O O O Hf O O O Hf Hf O Hf O O Hf Hf Hf O O Hf O Hf O O Hf Hf Hf O Hf O O O Hf O O Hf Hf Hf O O O O O O Hf O O Hf O O O O O O O O O O Hf O O Hf Hf O O O O O O Mg Mg O O Pr O Mg O O Mg Mg Mg O O Pr", "tags": "00001001110001000001110011011001110110111000011011000011100110111100100022121212221221212222211121112112212222112212212112211122222111111211111111111111111111111", "positions_angstrom": [[8.664, 9.329, 6.154], [10.185, 8.838, 6.093], [7.684, 6.596, 6.007], [7.259, 2.282, 8.433], [8.802, 8.791, 11.029], [2.057, 10.131, 6.075], [5.978, 1.662, 7.639], [1.378, 6.145, 13.336], [2.602, 5.358, 11.216], [2.895, 2.461, 8.942], [9.453, 3.037, 5.16], [3.985, 9.291, 7.55], [4.941, 5.082, 6.18], [1.726, 10.025, 10.426], [10.035, 4.465, 7.409], [1.264, 8.725, 8.139], [8.048, 9.364, 7.674], [1.68, 3.224, 8.206], [7.469, 8.053, 8.474], [3.45, 7.831, 11.906], [3.517, 7.323, 9.35], [4.536, 9.13, 11.795], [6.226, 5.941, 5.664], [8.746, 0.332, 5.544], [5.371, 4.485, 9.154], [2.774, 6.885, 10.716], [8.416, 2.32, 7.318], [9.305, 3.74, 12.662], [4.236, 3.281, 9.268], [5.539, 1.998, 6.093], [4.389, 0.881, 5.823], [9.876, 9.043, 9.852], [1.246, 7.471, 10.544], [7.723, 1.392, 9.701], [3.386, 0.126, 6.864], [2.43, 2.04, 10.472], [0.315, 5.072, 9.701], [2.026, 5.938, 6.028], [8.633, 2.413, 11.995], [8.767, 1.234, 10.915], [6.822, 3.743, 8.938], [6.88, 1.986, 5.171], [7.811, 8.13, 5.406], [4.512, 8.522, 8.851], [0.859, 4.606, 8.323], [10.298, 1.302, 10.361], [1.266, 1.001, 10.948], [1.22, 8.806, 6.517], [1.75, 4.776, 12.518], [5.523, 5.452, 10.4], [9.922, 4.499, 5.78], [8.8, 5.603, 5.385], [1.813, 5.718, 7.629], [5.887, 7.891, 8.333], [10.102, 9.937, 15.026], [2.478, 3.596, 13.343], [3.846, 10.434, 12.484], [4.932, 5.23, 7.784], [3.539, 5.602, 5.562], [9.255, 7.653, 12.083], [1.403, 1.101, 12.538], [0.9, 5.006, 5.264], [4.778, 9.406, 10.205], [0.94, 8.823, 9.682], [7.667, 8.032, 10.106], [9.847, 0.944, 14.582], [4.967, 3.49, 5.869], [1.839, 7.519, 5.775], [9.065, 8.776, 18.361], [8.409, 1.913, 5.747], [7.998, 6.759, 7.622], [3.024, 1.074, 8.108], [6.655, 5.219, 20.827], [7.767, 3.469, 20.536], [5.33, 0.162, 18.242], [10.488, 10.466, 20.339], [8.764, 6.696, 16.973], [8.098, 1.72, 22.35], [6.496, 5.247, 18.568], [5.289, 1.716, 22.302], [10.487, 3.462, 20.334], [3.991, 10.466, 21.925], [9.012, 0.938, 17.288], [2.519, 10.465, 20.533], [7.769, 10.471, 20.537], [9.433, 2.448, 16.065], [1.404, 1.716, 20.816], [1.253, 1.34, 18.546], [1.405, 8.716, 20.818], [2.847, 8.717, 22.348], [2.846, 1.719, 22.341], [9.243, 3.466, 21.923], [1.405, 5.215, 20.816], [10.391, 7.032, 18.152], [5.819, 3.769, 16.468], [4.581, 5.518, 13.136], [6.656, 8.72, 20.825], [5.772, 8.676, 12.708], [7.656, 8.582, 16.947], [6.253, 7.133, 16.593], [5.239, 10.469, 20.342], [2.328, 8.663, 16.57], [2.529, 5.395, 17.162], [9.242, 10.468, 21.925], [8.1, 5.217, 22.352], [2.434, 1.627, 16.93], [10.541, 1.717, 22.295], [5.29, 5.218, 22.301], [2.517, 6.966, 20.534], [6.653, 1.719, 20.826], [3.237, 3.464, 16.85], [1.176, 8.697, 18.573], [3.992, 6.965, 21.926], [3.989, 3.466, 21.925], [10.318, 10.42, 18.295], [10.486, 6.965, 20.335], [5.289, 8.716, 22.298], [8.693, 3.967, 16.964], [2.846, 5.216, 22.347], [4.942, 2.323, 13.914], [0.644, 9.981, 16.364], [9.245, 6.967, 21.926], [8.099, 8.723, 22.352], [3.948, 1.678, 18.366], [4.976, 3.407, 18.244], [1.066, 5.431, 18.601], [5.238, 6.967, 20.342], [10.541, 5.214, 22.291], [5.238, 3.466, 20.343], [2.518, 3.468, 20.53], [10.541, 8.712, 22.294], [8.45, 10.267, 11.597], [6.227, 8.716, 18.684], [3.156, 8.659, 14.725], [6.378, 10.19, 16.523], [7.323, 5.234, 16.519], [3.528, 5.618, 15.439], [7.767, 6.97, 20.542], [4.853, 4.231, 14.636], [5.198, 6.853, 18.308], [3.445, 7.369, 17.546], [3.644, 10.197, 16.993], [8.827, 8.982, 15.321], [1.087, 6.981, 16.448], [6.402, 1.774, 18.682], [0.49, 9.132, 13.93], [1.054, 2.252, 14.16], [3.302, 6.837, 13.903], [9.566, 3.481, 14.213], [0.849, 2.688, 16.134], [4.921, 0.044, 14.727], [6.749, 5.142, 14.558], [2.148, 10.025, 13.557], [0.325, 4.09, 12.061], [8.529, 5.055, 12.155], [10.386, 7.353, 13.728], [3.433, 1.98, 12.659], [9.92, 5.945, 11.031], [2.645, 1.023, 14.887], [3.961, 5.183, 18.55], [6.493, 6.276, 12.307]]}, "notes_on_the_results": {"known_limit": "Where our DFT code holds a lanthanide's 4f shell in the core, it uses pslibrary's PAW files with an added f projector. That projector was set by agreement with VASP, so a repeat in VASP isn't wholly independent. "}, "run_times": ["melt and quench of 2 cells with the learned potential PET-MAD, 64 runs (161 atoms): 2,188 to 4,863 s each on 4 vCPUs (AMD EPYC, Intel Xeon).", "r²SCAN relaxation in our DFT code, 128 runs (161 atoms): 121 to 919 s each on 16 vCPUs (AMD EPYC, Intel Xeon).", "HSE06 single point in our DFT code, 4 runs (161 atoms): 596 to 662 s each on 16 vCPUs (AMD EPYC)."]}